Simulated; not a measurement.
{"formula": "Rh2IrPt6", "space_group": "P-1", "property": "magnetocrystalline anisotropy and orbital moments", "method": {"name": "r²SCAN with spin–orbit coupling, in the projected form, by second variation, summed by tetrahedra, without the spins' canting", "program": "dft", "known_error": "On 20 ferromagnetic metals in our tests, given their measured structures and orders, it had the measured easy direction for 16 and the anisotropy constant within a factor of two for 10, but another order can reverse its sign. r²SCAN has no unique form for spins that can tilt. On 60 random magnets with small cells, in the DFT code but with smearing, older PAW data and coarser k-meshes, the spin–orbit part in its multicollinear form, which we trust less, differed from the projected form's by a median of 21%, and had the other sign for 6."}, "notes": ["The anisotropy is for 0 K, and includes the dipolar energy. We haven't tested the orbital moments against measurements.", "An element's sites are numbered as they come in the structure.", "The remaining notes are on the crystal's structure and ground state.", "The magnetic orders were compared without spin–orbit coupling, which is strong on Rh, and can change which is lowest.", "r²SCAN can give a metal moments that are too large, or that the real one lacks, and can choose the wrong order."], "caution": "Some of these results are doubtful; see the notes after them.", "structure": {"cell": {"a": 4.787, "b": 4.783, "c": 6.172, "alpha": 75.05, "beta": 82.6, "gamma": 80.37}, "sites": [["Rh", "2i", 0.3323, 0.6668, 0.3335], ["Ir", "1a", 0, 0, 0], ["Pt", "2i", 0.1106, 0.5545, 0.7776], ["Pt", "2i", 0.221, 0.1133, 0.5588], ["Pt", "2i", 0.4454, 0.2187, 0.1109]], "relaxed_in": "r²SCAN", "starting_structure": "a calculated one from the Alexandria database"}, "values": {"anisotropy_constant_MJ_per_m3": 0.28, "anisotropy_energy_meV_per_magnetic_atom": 0.078, "easy_axis": "[−0.15 1 −0.60]", "hard_axis": "[1 −0.43 −0.61]", "direction_is_clear_of_the_k_point_error": false, "spin_magnetisation_T": 0.39, "orbital_moments_μB": {"spins along [−0.15 1 −0.60]": {"Rh": 0.026, "Ir": 0.081, "Pt1": 0.068, "Pt2": 0.076, "Pt3": 0.059}, "spins along [1 0.59 0.55]": {"Rh": 0.034, "Ir": 0.063, "Pt1": 0.061, "Pt2": 0.07, "Pt3": 0.068}}}, "ground_state": {"method": "r²SCAN", "program": "dft", "energy_above_hull_meV_per_atom": 34, "magnetic_order": "ferromagnetic"}, "notes_on_the_results": {"notes": ["Spin–orbit coupling is added to the collinear state by second variation. In r²SCAN the spin moments within atomic spheres are Rh 0.98, Ir 0.59, Pt1 0.34, Pt2 0.36, Pt3 0.34 μB. The magnetic atoms are taken to be those of Rh and Ir.", "The easiest direction comes out as [−0.15 1 −0.60]. Spins along [1 0.59 0.55] cost 0.078 meV per magnetic atom more, and along [1 −0.43 −0.61], the hardest, 0.341. The barrier between the first two is K = 0.281 MJ/m³, to within about 0.244 from the k-points and how they are summed. K is too near its error, so which direction is easier isn't settled.", "In meV per magnetic atom, the energy along [1 0.59 0.55] less that along [−0.15 1 −0.60] is made of +0.018 from spin–orbit coupling in second variation with smearing, +0.060 from removing the smearing and +0.000 from the dipolar fields between the atoms (without a sample's shape). Half the change in each element's spin–orbit energy is Rh +0.059, Ir +0.145, Pt −0.128. That splits what two elements cause together equally between them, and would add up to the first part if second order were exact. Here the shares add up to +0.076, which is far from it, so they are at best a rough guide to which element causes the anisotropy.", "Orbital moments are means over a site's atoms, projected on orthogonalised (Löwdin) atomic orbitals, in second variation, and positive where parallel to the atom's spin.", "The anisotropy field 2|K|/M would be 1.80 T and the hardness 1.52, but no field, magnetic hardness or energy product is given as a value, since K's sign isn't settled.", "The elements' parts add up to far more than the first part, as second order isn't enough, so second variation may be far off a self-consistent result.", "The dipolar part is summed over the spin density of the run without spin–orbit coupling. It leaves out each atom's field on itself, taking an atom to be all the points that lie nearest to it.", "In its projected form, r²SCAN sees the spin density only along the direction that is being tested, so a tilt of the spins away from that direction has no exchange field. Symmetry lets the spins cant when they lie along some of these directions. The projected form leaves out the energy of that canting, which can exceed the whole anisotropy, and reverse its sign.", "By the DFT code's own check, second variation's spin–orbit part may be off even in sign, through terms of higher order in the coupling or too coarse a k-mesh.", "The finest k-mesh has 7,776 points. The directions' energies are summed on it by tetrahedra, which have no smearing but converge more slowly with the k-mesh. The density, the spin and orbital moments and the elements' shares have a Gaussian smearing of 0.1 eV. The PAW data and the cutoff, of 627 eV, are the defaults of the DFT code."]}, "run_times": {"this_property": ["r²SCAN single point (9 atoms, 288 k-points, spin-polarised): 70 s on 8 vCPUs (Intel Xeon).", "NumPy and SciPy, dipolar sum over the spin density: 6 s on 8 vCPUs (Intel Xeon).", "r²SCAN single point with force-theorem magnetic anisotropy, continued from the converged state, 2 runs (9 atoms, 288 k-points, spin-polarised): 11 min (2,304-point k-mesh for the non-self-consistent bands) and 33 min (7,776-point k-mesh for the non-self-consistent bands) on 8 vCPUs (Intel Xeon).", "Together these used 6.1 vCPU-hours."]}}